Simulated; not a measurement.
{"formula": "Na2AuF8", "space_group": "C2/m", "property": "effective masses", "method": {"name": "r²SCAN without spin–orbit coupling or phonons, as the bare bands' conductivity masses, averaged over each edge's carriers at 300 K", "program": "The DFT code and BoltzTraP2 26.3.1", "known_error": "We have no test on magnets or on bands as narrow as its holes', whose masses depend strongly on the functional, and whose real carriers often hop as small polarons."}, "notes": ["A carrier's mass is the harmonic mean over directions.", "The distance to the next band is the least at one k-point, among the states within 0.1 eV of the edge.", "A density-of-states mass is that of one band with both spins which would hold as many carriers.", "Spin–orbit coupling on its heavy atoms can change the masses markedly.", "The moments are held in their order, which a real crystal may have lost at 300 K. Another order, even of nearly the same energy, can halve or double a heavy mass.", "Values are capped at 50 mₑ. A heavier mass is only rough, and the interpolation's noise can make it far too light.", "Coordinates of k are in the reciprocal axes of the conventional cell.", "The remaining notes are on the crystal's structure and ground state.", "Where the moments lie on non-metals, the gap in r²SCAN can be far narrower than a hybrid functional's.", "r²SCAN can choose the wrong magnetic order, or give one to a crystal that really has none."], "caution": "Some of these results are doubtful; see the notes after them.", "structure": {"cell": {"a": 9.759, "b": 7.322, "c": 4.65, "beta": 112.52}, "sites": [["Na", "4i", 0.3377, 0, 0.672], ["Au", "2a", 0, 0, 0], ["F", "4i", 0.1235, 0, 0.7681], ["F", "4i", 0.4245, 0, 0.2823], ["F", "8j", 0.1299, 0.1804, 0.2614]], "relaxed_in": "r²SCAN", "starting_structure": "a calculated one from the Alexandria database"}, "values": {"electron_mass_mₑ": 3.0, "electron_masses_by_direction_mₑ": {"at 26° from [101]": 1.4, "along b": 3.5, "at 16° from [10−1]": "over 50"}, "electron_density_of_states_mass_mₑ": 7.8, "effective_density_of_conduction_states_at_300_K_per_cm3": 5.5e+20, "conduction_bottom_at": "zone-boundary point k = (1, 0, −0.5)", "distance_to_the_next_conduction_band_of_its_spin_eV": 0.12, "distance_to_the_conduction_bottom_of_the_other_spin_eV": 0.0, "hole_mass_mₑ": "over 50", "hole_masses_by_direction_mₑ": {"at 13° from a": "over 50", "along b": "over 50", "at 13° from the normal to the ab plane": "over 50"}, "hole_density_of_states_mass_mₑ": 15, "effective_density_of_valence_states_at_300_K_per_cm3": 1.4e+21, "valence_top_at": "Γ", "distance_to_the_next_valence_band_of_its_spin_eV": 0.25, "distance_to_the_valence_top_of_the_other_spin_eV": 0.43}, "ground_state": {"method": "r²SCAN", "program": "dft", "energy_above_hull_meV_per_atom": 35, "magnetic_order": "ferromagnetic", "kind_of_order_is_decided_in_this_method": false}, "notes_on_the_results": {"notes": ["The conduction band comes within 0.02 eV of its bottom at Γ too.", "Electrons, whose edge lies at the zone-boundary point k = (1, 0, −0.5): 1.40 mₑ at 26° from [101], 3.51 along b and 170 at 16° from [10−1], with a harmonic mean of 2.98. Their band comes within 0.02 eV of that edge at Γ, where the gap counts as direct. Their density-of-states mass, that of one band with both spins which would hold as many carriers as all their valleys do, is 7.80 mₑ. At the edge's own wavevector, the next band of its spin lies 0.20 eV higher. Among the states within 0.1 eV of the edge, that vertical distance falls to about 0.12 eV. The other spin's edge lies at about the same level.", "Holes, whose edge lies at Γ: 71 mₑ at 13° from a, 98 along b and 130 at 13° from the normal to the ab plane, with a harmonic mean of 95. Their density-of-states mass, that of one band with both spins which would hold as many carriers as all their valleys do, is 14.9 mₑ. At the edge's own wavevector, the next band of its spin lies 0.40 eV lower. Among the states within 0.1 eV of the edge, that vertical distance falls to about 0.25 eV. The other spin's edge lies about 0.43 eV lower.", "The gap of these bands, 1.85 eV, is well under HSE06's, 3.47, so their edges may be other states than the real ones, or have other shapes.", "The remaining notes are on the crystal's structure and ground state.", "The magnetic order is undecided, since the lowest states are too close to rank with confidence."]}, "run_times": {"this_property": ["r²SCAN single point with band energies, 6 runs (11 atoms, 256 k-points, spin-polarised): from 9 s (bands at 289 k-points) to 21 s (bands at 320 k-points) on 16 vCPUs, summing to 82 s.", "BoltzTraP2, band interpolation and Boltzmann transport (11 atoms, 8 bands, 622 irreducible k-points): 11 s on 4 vCPUs (AMD EPYC).", "Together these used 23 vCPU-minutes."]}}